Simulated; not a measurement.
{"formula": "TaNbPt14", "space_group": "P4/mmm", "property": "plasma frequency and Fermi velocity", "method": {"name": "r²SCAN", "program": "The DFT code and BoltzTraP2 26.3.1", "known_error": "In our tests on 28 metals, its plasma frequencies missed the measured ones by 13% in the median and were mostly too high, most of all in the magnets Fe and FeSn, at 1.7 and 2.6 times the measured."}, "notes": ["BoltzTraP2 interpolated the bands from 1326 irreducible k-points. The sums over the Fermi surface are at 300 K, without spin–orbit coupling. The plasma frequency is Drude's, unscreened. All electrons are taken to have one mean free path λ, which isn't calculated. Correlations that make electrons heavier are left out."], "structure": {"cell": {"a": 5.581, "c": 7.949}, "sites": [["Ta", "1a", 0, 0, 0], ["Nb", "1c", 0.5, 0.5, 0], ["Pt", "1b", 0, 0, 0.5], ["Pt", "1d", 0.5, 0.5, 0.5], ["Pt", "2e", 0, 0.5, 0.5], ["Pt", "2f", 0, 0.5, 0], ["Pt", "8r", 0.2498, 0.2498, 0.242]], "relaxed_in": "r²SCAN", "starting_structure": "a calculated one from the Alexandria database"}, "values": {"plasma_frequency_eV": 4.59, "rms_fermi_velocity_1e5_m_per_s": 4.01, "resistivity_times_mean_free_path_1e-16_ohm_m2": 10.6, "lowest_plasma_frequency_eV": 3.52, "highest_plasma_frequency_eV": 5.03, "resistivity_times_mean_free_path_along_best_axis_1e-16_ohm_m2": 9.25, "resistivity_times_mean_free_path_along_worst_axis_1e-16_ohm_m2": 15.1}, "ground_state": {"method": "r²SCAN", "program": "dft", "energy_above_hull_meV_per_atom": 40, "magnetic_order": "none"}, "notes_on_the_results": {"notes": ["The plasma frequency is 5.03 eV in the ab plane and 3.52 along c, with a root mean square of 4.59. On their own k-mesh, these sums have 0.77 states per eV and atom at the Fermi level.", "The resistivity times λ is 9.25 × 10⁻¹⁶ Ω m² in the ab plane and 15.1 along c, with a harmonic mean of 10.6."]}, "run_times": {"this_property": ["r²SCAN single point with band energies, 11 runs (16 atoms, 245 k-points): from 13 s (bands at 40 k-points) to 67 s (bands at 320 k-points) on 16 vCPUs (Intel Xeon), summing to 8.3 min.", "BoltzTraP2, band interpolation and Boltzmann transport, 5 runs (16 atoms, 15 bands): from 5 s (40 irreducible k-points) to 26 s (1,326 irreducible k-points) on 4 vCPUs (AMD EPYC), summing to 55 s.", "Together these used 2.3 vCPU-hours."]}}